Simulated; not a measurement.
{"formula": "La3ScGa2", "space_group": "Ibam", "property": "Bader charges", "method": {"name": "r²SCAN, with Bader's analysis of the density", "program": "our DFT code", "known_error": "In our tests on over 100 crystals, our DFT code's and VASP's mean charges of an element differed by 0.01 e in the median, and by about 0.3 e at most, in perchlorates, where our DFT code's match a calculation with all the electrons."}, "notes": ["Sites are numbered by element in the order of the structure's list, and are given only where an element's atoms differ by 0.05 e or more.", "A Bader charge is not an oxidation state: in a salt it's usually smaller, and in an alloy it also counts how the atoms share the space.", "Our own script averages the atoms' charges, and gives any maximum of the density on a bond between two like atoms of a non-metal or metalloid to those atoms.", "Electrons between the atoms, as in an electride, count as an atom's unless the density has a maximum there."], "caution": "The crystal's structure or ground state is in some doubt; see the notes after the results.", "structure": {"cell": {"a": 6.616, "b": 16.095, "c": 6.526}, "sites": [["La", "4a", 0, 0, 0.25], ["La", "8j", 0.2407, 0.3185, 0], ["Sc", "4b", 0.5, 0, 0.25], ["Ga", "8j", 0.2259, 0.6232, 0]], "relaxed_in": "r²SCAN", "starting_structure": "a calculated one from the Alexandria database"}, "values": {"mean_charges_e": {"La": 0.97, "Sc": 1.16, "Ga": -2.03}, "charges_of_unlike_sites_e": {"La1": 0.66, "La2": 1.12}, "mean_basin_volumes_Å3": {"La": 28.3, "Sc": 15.8, "Ga": 36.5}}, "ground_state": {"method": "r²SCAN", "program": "our DFT code", "energy_above_hull_meV_per_atom": 54, "magnetic_order": "ferromagnetic"}, "notes_on_the_results": {"notes": ["The remaining notes are on the crystal's structure and ground state.", "DFT often gives a metal weak moments that the real one lacks, so this one's may not be real."]}, "run_times": {"this_property": ["Our DFT code, r²SCAN single point with Bader charges (12 atoms, 256 k-points, spin-polarised): 64 s on 16 vCPUs (AMD EPYC)."]}}